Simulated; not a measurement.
{"formula": "Ba6IrCu", "space_group": "R-3", "property": "plasma frequency and Fermi velocity", "method": {"name": "r²SCAN", "program": "The DFT code and BoltzTraP2 26.3.1", "known_error": "In our tests on 28 metals, its plasma frequencies missed the measured ones by 13% in the median and were mostly too high, most of all in the magnets Fe and FeSn, at 1.7 and 2.6 times the measured."}, "notes": ["BoltzTraP2 interpolated the bands from 270 irreducible k-points. The sums over the Fermi surface are at 300 K, without spin–orbit coupling. The plasma frequency is Drude's, unscreened. All electrons are taken to have one mean free path λ, which isn't calculated. Correlations that make electrons heavier are left out.", "These are the figures of the magnetic order that is given, and can change much with that order."], "caution": "The crystal's structure or ground state is in some doubt; see the notes after the results.", "values": {"plasma_frequency_eV": 1.94, "rms_fermi_velocity_1e5_m_per_s": 2.92, "resistivity_times_mean_free_path_1e-16_ohm_m2": 42.4, "lowest_plasma_frequency_eV": 1.73, "highest_plasma_frequency_eV": 2.29, "resistivity_times_mean_free_path_along_best_axis_1e-16_ohm_m2": 31.0, "resistivity_times_mean_free_path_along_worst_axis_1e-16_ohm_m2": 52.0, "spin_polarisation_of_current_percent": 0}, "structure": {"cell": {"a": 7.87, "c": 22.519}, "sites": [["Ba", "18f", 0.0071, 0.3189, 0.0795], ["Ir", "3a", 0, 0, 0], ["Cu", "3b", 0, 0, 0.5]], "relaxed_in": "r²SCAN", "starting_structure": "a calculated one from the Alexandria database"}, "ground_state": {"method": "r²SCAN", "program": "dft", "energy_above_hull_meV_per_atom": 50, "magnetic_order": "ferromagnetic", "kind_of_order_is_decided_in_this_method": false}, "notes_on_the_results": {"notes": ["The plasma frequency is 1.73 eV in the ab plane and 2.29 along c, with a root mean square of 1.94.", "The resistivity times λ is 52.0 × 10⁻¹⁶ Ω m² in the ab plane and 31.0 along c, with a harmonic mean of 42.4.", "The mean plasma frequency is 1.37 eV for the majority spin and 1.37 eV for the minority spin, which add in squares. In these sums the two spins have 0.37 and 0.48 states per eV and atom, with root-mean-square velocities of 3.11 and 2.75 × 10⁵ m/s. With one relaxation time, the current's spin polarisation is 0%.", "The remaining notes are on the crystal's structure and ground state.", "The magnetic order is undecided, since no order with opposed spins was tried. DFT often gives a metal weak moments that the real one lacks, so this one's may not be real."]}, "run_times": {"this_property": ["r²SCAN single point with band energies, 5 runs (8 atoms, 245 k-points, spin-polarised): from 35 s (bands at 36 k-points) to 66 s (bands at 320 k-points) on 16 vCPUs (AMD EPYC), summing to 4.3 min.", "BoltzTraP2, band interpolation and Boltzmann transport, 3 runs (8 atoms, 11 bands): from 4 s (36 irreducible k-points) to 4 s (270 irreducible k-points) on 4 vCPUs (AMD EPYC), summing to 12 s.", "Together these used 70 vCPU-minutes."]}}